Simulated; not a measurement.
{"formula": "C13H12O6", "space_group": "P2_1", "property": "refractive index and optical absorption", "method": {"name": "r²SCAN+rVV10 by independent particles, moved to HSE06's gap, without excitons, local fields, phonons or spin–orbit coupling", "program": "dft", "known_error": "In our tests on three crystals of molecules or rare-gas atoms the refractive index was 6 to 9% too high, partly because their relaxed cells are denser than the measured ones."}, "notes": ["Local fields, which are strong in a molecule or a molecular ion, would lower the index most along its bonds, and can halve the birefringence, though they hardly changed a carbonate's.", "The onsets rest on HSE06's gap, which is too narrow in such crystals, and leave out excitons, which lower a real edge and so take back much of that error, or reverse it. In our two tests, that gap lay 0.3 and 0.4 eV above the measured edge of absorption.", "Coordinates of k are in the reciprocal axes of the conventional cell.", "The remaining notes are on the crystal's structure and ground state.", "In a crystal of molecules, the gap in r²SCAN+rVV10 was typically 35 to 45% narrower than by G₀W₀ in our tests."], "values": {"refractive_index_at_long_wavelengths": 1.68, "electronic_permittivity": 2.83, "refractive_index_at_589_nm": 1.71, "refractive_index_at_589_nm_by_polarisation": {"along b": 1.61, "at 22° from a": 1.7, "at 30° from c": 1.81}, "birefringence_at_long_wavelengths": 0.185, "birefringence_at_589_nm": 0.203, "abbe_number": 36, "onset_of_direct_absorption_at_1_per_μm_eV": 5.47, "onset_above_band_gap_eV": 0.43, "onset_of_direct_absorption_at_10_per_μm_eV": 5.53, "direct_absorption_at_589_nm_per_μm": 0, "efficiency_of_an_ideal_solar_cell_0.5_μm_thick_by_direct_absorption_percent": 0.0}, "structure": {"cell": {"a": 5.596, "b": 7.684, "c": 12.844, "beta": 97.95}, "sites": [["C", "2a", 0.0266, 0, 0.0231], ["C", "2a", 0.0189, 0.3996, 0.5671], ["C", "2a", 0.0849, 0.9793, 0.3529], ["C", "2a", 0.1012, 0.9009, 0.5352], ["C", "2a", 0.1508, 0.437, 0.1453], ["C", "2a", 0.1925, 0.5638, 0.2376], ["C", "2a", 0.2333, 0.4546, 0.9676], ["C", "2a", 0.3091, 0.0601, 0.3755], ["C", "2a", 0.322, 0.9851, 0.5579], ["C", "2a", 0.3549, 0.4727, 0.0807], ["C", "2a", 0.3879, 0.6892, 0.2077], ["C", "2a", 0.4268, 0.0651, 0.4779], ["C", "2a", 0.4469, 0.9897, 0.6686], ["H", "2a", -0.0093, 0.9792, 0.2731], ["H", "2a", 0.0215, 0.836, 0.5968], ["H", "2a", 0.0255, 0.6263, 0.2527], ["H", "2a", 0.132, 0.3031, 0.1704], ["H", "2a", 0.1921, 0.3358, 0.5845], ["H", "2a", 0.2363, 0.3152, 0.9469], ["H", "2a", 0.3516, 0.8277, 0.2115], ["H", "2a", 0.3828, 0.8828, 0.7151], ["H", "2a", 0.3924, 0.1196, 0.3128], ["H", "2a", 0.3996, 0.6284, 0.5038], ["H", "2a", 0.4884, 0.8878, 0.9006], ["H", "2a", 0.4942, 0.5467, 0.9], ["O", "2a", 0.0691, 0.9837, 0.9239], ["O", "2a", 0.1827, 0.0443, 0.0931], ["O", "2a", 0.3009, 0.4808, 0.33], ["O", "2a", 0.3188, 0.559, 0.8918], ["O", "2a", 0.4068, 0.1517, 0.7194], ["O", "2a", 0.416, 0.6513, 0.1022]], "relaxed_in": "r²SCAN+rVV10", "starting_structure": "a measured one from the Crystallography Open Database"}, "ground_state": {"method": "r²SCAN+rVV10", "program": "dft", "energy_above_hull_meV_per_atom": 266, "magnetic_order": "none"}, "notes_on_the_results": {"notes": ["Every transition is moved up by 0.87 eV, which makes the least direct gap 5.05 eV, as in HSE06. That is also its band gap, to within 0.02 eV.", "The transition across r²SCAN+rVV10's least direct gap, at a point near k = (0.44, 0, 0), is forbidden or nearly so: its Kane energy 2|p|²/m is under 0.01 eV. The first transition at that point whose mean Kane energy is 1 eV or more lies 0.49 eV higher.", "Direct absorption that is under 1 per μm, but can still matter in a thick piece, begins at the least direct gap of 5.05 eV.", "Some polarisation reaches 1 per μm at 5.27 eV, and at 5.48 eV all of them do, a spread of 0.21 eV. The first polarisation lies at 26° from a and the last nearly perpendicular to the ab plane, 57° apart. In between, the strongest absorption falls back to 0.52 per μm, at 5.41 eV.", "Up to 12 eV, the mean ε₂, smoothed by 0.1 eV, has peaks of 4.3 at 6.2 eV, 0.71 at 7.2 eV and 0.81 at 8.2 eV.", "The remaining notes are on the crystal's structure and ground state.", "Its volume ends 6% smaller than in the measured structure from which it began. The calculation leaves out thermal and zero-point expansion."]}, "run_times": {"this_property": ["HSE06 single point with band energies (62 atoms, 18 k-points, bands at 9 k-points): 55 s on 16 vCPUs (AMD EPYC).", "r²SCAN+rVV10 single point with independent-particle optics (62 atoms, 30 k-points, 240 bands, k·p interpolation between the k-points): 52 s on 16 vCPUs (Intel Xeon).", "r²SCAN+rVV10 single point with independent-particle optics (62 atoms, 30 k-points, 1 k-point for the optics, 90 empty bands): 65 s on 16 vCPUs (Intel Xeon).", "Together these used 46 vCPU-minutes."]}}